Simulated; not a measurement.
{"formula": "Ti3In", "space_group": "P6_3/mmc", "property": "shifts of the vibrations at Γ with pressure", "method": {"name": "harmonic modes at Γ, from force constants by perturbation theory in r²SCAN, in cells with 2% less and more volume, with the shape and atoms relaxed", "program": "The DFT code, with our own scripts for the modes and their slopes", "known_error": "In our only test on a metal, Sb, the slope was nearly twice the measured one, while in 14 insulators without moments, half of 62 measured slopes, all under 10 cm⁻¹ per GPa, were met within 0.4."}, "notes": ["A Grüneisen parameter is −d ln ν/d ln V, and a slope is that times the frequency over the bulk modulus, both at zero pressure and 0 K.", "In our tests, two codes' Grüneisen parameters differed by up to 0.15 for lines above 170 cm⁻¹, and mostly by up to 0.4 for those from 90 to 150, and none under 90 was compared. For a line near 90 cm⁻¹ that pressure softens fast, they were −5.9 and −4.4.", "The k-points can move a metal's low modes far: in our tests a denser mesh raised one by half in one metal, and made a large imaginary one real in another.", "The remaining notes are on the crystal's structure and ground state.", "A real form can lie above another if it is made at high pressure or temperature. DFT can also misrank two forms, as r²SCAN puts rutile above anatase, and hcp Co above bcc."], "caution": "Some of these results are doubtful; see the notes after them.", "values": {"highest_mode_slope_cm-1_per_GPa": 2.7, "highest_mode_gruneisen_parameter": 1.16, "least_gruneisen_parameter_of_modes_from_50_cm-1": 0.8, "modes": [{"frequency_cm-1": 90, "symmetry": "E2g", "allowed_in": "Raman", "gruneisen_parameter": 0.8, "slope_cm-1_per_GPa": 0.7, "kinetic_energy_and_motion": "In 61%, Ti 39%"}, {"frequency_cm-1": 116, "symmetry": "B1g", "allowed_in": "neither Raman nor infrared", "gruneisen_parameter": 1.6, "slope_cm-1_per_GPa": 1.6, "kinetic_energy_and_motion": "In 71%, Ti 29%"}, {"frequency_cm-1": 144, "symmetry": "E2g", "allowed_in": "Raman", "gruneisen_parameter": 0.8, "slope_cm-1_per_GPa": 1.0, "kinetic_energy_and_motion": "Ti 91%"}, {"frequency_cm-1": 159, "symmetry": "E1g", "allowed_in": "Raman", "gruneisen_parameter": 1.4, "slope_cm-1_per_GPa": 1.9, "kinetic_energy_and_motion": "Ti 100%"}, {"frequency_cm-1": 183, "symmetry": "E1u", "allowed_in": "infrared", "gruneisen_parameter": 1.49, "slope_cm-1_per_GPa": 2.3, "kinetic_energy_and_motion": "Ti 50%, In 50%"}, {"frequency_cm-1": 193, "symmetry": "A2g", "allowed_in": "neither Raman nor infrared", "gruneisen_parameter": 1.22, "slope_cm-1_per_GPa": 2.0, "kinetic_energy_and_motion": "Ti 100%"}, {"frequency_cm-1": 195, "symmetry": "A2u", "allowed_in": "infrared", "gruneisen_parameter": 1.62, "slope_cm-1_per_GPa": 2.7, "kinetic_energy_and_motion": "In 56%, Ti 44%"}, {"frequency_cm-1": 211, "symmetry": "B1g", "allowed_in": "neither Raman nor infrared", "gruneisen_parameter": 2.47, "slope_cm-1_per_GPa": 4.5, "kinetic_energy_and_motion": "Ti 71%, In 29%"}, {"frequency_cm-1": 213, "symmetry": "E2u", "allowed_in": "neither Raman nor infrared", "gruneisen_parameter": 1.83, "slope_cm-1_per_GPa": 3.4, "kinetic_energy_and_motion": "Ti 100%"}, {"frequency_cm-1": 230, "symmetry": "E2g", "allowed_in": "Raman", "gruneisen_parameter": 2.03, "slope_cm-1_per_GPa": 4.0, "kinetic_energy_and_motion": "Ti 69%, In 31%"}, {"frequency_cm-1": 237, "symmetry": "A1g", "allowed_in": "Raman", "gruneisen_parameter": 2.03, "slope_cm-1_per_GPa": 4.1, "kinetic_energy_and_motion": "Ti 100%"}, {"frequency_cm-1": 245, "symmetry": "B2u", "allowed_in": "neither Raman nor infrared", "gruneisen_parameter": 1.88, "slope_cm-1_per_GPa": 4.0, "kinetic_energy_and_motion": "Ti 100%"}, {"frequency_cm-1": 253, "symmetry": "E1u", "allowed_in": "infrared", "gruneisen_parameter": 1.6, "slope_cm-1_per_GPa": 3.5, "kinetic_energy_and_motion": "Ti 94%"}, {"frequency_cm-1": 270, "symmetry": "B1u", "allowed_in": "neither Raman nor infrared", "gruneisen_parameter": 1.16, "slope_cm-1_per_GPa": 2.7, "kinetic_energy_and_motion": "Ti 100%"}], "bulk_modulus_GPa": 116, "percent_change_of_axes_for_1_percent_of_volume": {"a": 0.35, "c": 0.3}}, "structure": {"cell": {"a": 5.9, "c": 4.771}, "sites": [["Ti", "6h", 0.8345, 0.669, 0.25], ["In", "2c", "1/3", "2/3", 0.25]], "relaxed_in": "r²SCAN", "starting_structure": "a calculated one from the Materials Project"}, "ground_state": {"method": "r²SCAN", "program": "dft", "energy_above_hull_meV_per_atom": 20, "magnetic_order": "none"}, "notes_on_the_results": {"notes": ["If it's really a metal, free electrons largely hide the infrared lines.", "A separate calculation of its harmonic spectrum, by frozen waves, found no imaginary mode at its own wavevectors.", "The remaining notes are on the crystal's structure and ground state.", "The crystal lies 20 meV per atom above another structure of this formula, one from the Materials Project in space group I4/mmm."]}, "run_times": {"this_property": ["r²SCAN relaxation in a fixed cell, 5 runs (8 atoms, 891 k-points): from 9 s (1 step) to 12 s (3 steps) on 16 vCPUs (AMD EPYC), summing to 52 s.", "r²SCAN DFPT Γ-point phonons with their ground state, 3 runs (8 atoms, 891 k-points): 5.7 to 7.4 min each on 16 vCPUs (AMD EPYC), summing to 19 min.", "Together these used 5.4 vCPU-hours."]}}